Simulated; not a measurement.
{"formula": "Pd6Au5As", "space_group": "Immm", "property": "Bader charges", "method": {"name": "r²SCAN, with Bader's analysis of the density", "program": "our DFT code", "known_error": "In our tests on over 100 crystals, our DFT code's and VASP's mean charges of an element differed by 0.01 e in the median, and by about 0.3 e at most, in perchlorates, where our DFT code's match a calculation with all the electrons."}, "notes": ["A Bader charge is not an oxidation state: in a salt it's usually smaller, and in an alloy it also counts how the atoms share the space.", "Our own script averages the atoms' charges, and gives any maximum of the density on a bond between two like atoms of a non-metal or metalloid to those atoms.", "Electrons between the atoms, as in an electride, count as an atom's unless the density has a maximum there.", "The values leave out spin–orbit coupling."], "structure": {"cell": {"a": 4.359, "b": 7.034, "c": 12.641}, "sites": [["Pd", "4g", 0, 0.2943, 0], ["Pd", "8l", 0, 0.2212, 0.3477], ["Au", "2b", 0, 0.5, 0.5], ["Au", "4i", 0, 0, 0.1538], ["Au", "4j", 0.5, 0, 0.3021], ["As", "2c", 0.5, 0.5, 0]], "relaxed_in": "r²SCAN", "starting_structure": "a calculated one from the Alexandria database"}, "values": {"mean_charges_e": {"Pd": 0.05, "Au": -0.12, "As": 0.3}, "mean_basin_volumes_Å3": {"Pd": 15.1, "Au": 17.9, "As": 13.6}}, "ground_state": {"method": "r²SCAN", "program": "our DFT code", "energy_above_hull_meV_per_atom": 3, "magnetic_order": "none"}, "run_times": {"this_property": ["Our DFT code, r²SCAN single point with Bader charges (12 atoms, 480 k-points): 16 s on 16 vCPUs (AMD EPYC)."]}}